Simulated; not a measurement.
{"formula": "Pd2Cu2Au5", "space_group": "P-1", "property": "Bader charges", "method": {"name": "r²SCAN, with Bader's analysis of the density", "program": "our DFT code", "known_error": "In our tests on over 100 crystals, our DFT code's and VASP's mean charges of an element differed by 0.01 e in the median, and by about 0.3 e at most, in perchlorates, where our DFT code's match a calculation with all the electrons."}, "notes": ["Sites are numbered by element in the order of the structure's list, and are given only where an element's atoms differ by 0.05 e or more.", "A Bader charge is not an oxidation state: in a salt it's usually smaller, and in an alloy it also counts how the atoms share the space.", "Our own script averages the atoms' charges, and gives any maximum of the density on a bond between two like atoms of a non-metal or metalloid to those atoms.", "Electrons between the atoms, as in an electride, count as an atom's unless the density has a maximum there.", "The values leave out spin–orbit coupling."], "structure": {"cell": {"a": 4.896, "b": 4.898, "c": 7.351, "alpha": 89.56, "beta": 70.61, "gamma": 60.06}, "sites": [["Pd", "2i", 0.1204, 0.7688, 0.3255], ["Cu", "2i", 0.3382, 0.3387, 0.9998], ["Au", "1a", 0, 0, 0], ["Au", "2i", 0.2158, 0.554, 0.6767], ["Au", "2i", 0.4423, 0.1062, 0.3228]], "relaxed_in": "r²SCAN", "starting_structure": "a calculated one from the Alexandria database"}, "values": {"mean_charges_e": {"Pd": 0.01, "Cu": 0.36, "Au": -0.15}, "charges_of_unlike_sites_e": {"Au1": -0.21, "Au2": -0.13, "Au3": -0.13}, "mean_basin_volumes_Å3": {"Pd": 15.3, "Cu": 11.7, "Au": 17.5}}, "ground_state": {"method": "r²SCAN", "program": "our DFT code", "energy_above_hull_meV_per_atom": 23, "magnetic_order": "none"}, "run_times": {"this_property": ["Our DFT code, r²SCAN single point with Bader charges (9 atoms, 600 k-points): 28 s on 16 vCPUs (AMD EPYC)."]}}